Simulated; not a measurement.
{"formula": "BaCa4Mg", "space_group": "Pmma", "property": "plasma frequency and Fermi velocity", "method": {"name": "r²SCAN", "program": "The DFT code and BoltzTraP2 26.3.1", "known_error": "In our tests on 28 metals, its plasma frequencies missed the measured ones by 13% in the median and were mostly too high, most of all in the magnets Fe and FeSn, at 1.7 and 2.6 times the measured."}, "notes": ["BoltzTraP2 interpolated the bands from 9269 irreducible k-points. The sums over the Fermi surface are at 300 K, without spin–orbit coupling. The plasma frequency is Drude's, unscreened. All electrons are taken to have one mean free path λ, which isn't calculated. Correlations that make electrons heavier are left out.", "These are the figures of the magnetic order that is given, and can change much with that order."], "caution": "The crystal's structure or ground state is in some doubt; see the notes after the results.", "values": {"plasma_frequency_eV": 1.83, "rms_fermi_velocity_1e5_m_per_s": 2.67, "resistivity_times_mean_free_path_1e-16_ohm_m2": 45.1, "lowest_plasma_frequency_eV": 1.41, "highest_plasma_frequency_eV": 2.28, "resistivity_times_mean_free_path_along_best_axis_1e-16_ohm_m2": 30.9, "resistivity_times_mean_free_path_along_worst_axis_1e-16_ohm_m2": 70.8}, "structure": {"cell": {"a": 12.015, "b": 4.327, "c": 10.178}, "sites": [["Ba", "2e", 0.25, 0, 0.4198], ["Ca", "2a", 0, 0, 0], ["Ca", "2f", 0.25, 0.5, 0.068], ["Ca", "4j", 0.047, 0.5, 0.693], ["Mg", "2e", 0.25, 0, 0.8051]], "relaxed_in": "r²SCAN", "starting_structure": "a calculated one from the Alexandria database"}, "ground_state": {"method": "r²SCAN", "program": "dft", "energy_above_hull_meV_per_atom": 42, "magnetic_order": "ferrimagnetic"}, "notes_on_the_results": {"notes": ["The plasma frequency is 2.28 eV along a, 1.69 along b and 1.41 along c, with a root mean square of 1.83.", "The resistivity times λ is 30.9 × 10⁻¹⁶ Ω m² along a, 50.0 along b and 70.8 along c, with a harmonic mean of 45.1.", "The mean plasma frequency is 1.15 eV for the majority spin and 1.42 eV for the minority spin, which add in squares. In these sums the two spins have 0.43 and 0.37 states per eV and atom, with root-mean-square velocities of 2.28 and 3.06 × 10⁵ m/s. With one relaxation time, the current's spin polarisation is 21%, in favour of the minority spin.", "The remaining notes are on the crystal's structure and ground state.", "The crystal's relaxation moved far from the starting structure.", "Another structure of this formula, one from Alexandria in space group P4/mmm, lies 12 meV per atom below the crystal.", "DFT often gives a metal weak moments that the real one lacks, so this one's may not be real."]}, "run_times": {"this_property": ["r²SCAN single point with band energies, 26 runs (12 atoms, 192 k-points, spin-polarised): from 54 s (bands at 196 k-points) to 4.6 min (bands at 868 k-points) on 16 vCPUs, summing to 52 min.", "BoltzTraP2, band interpolation and Boltzmann transport, 5 runs (12 atoms): from 5 s (20 bands, 196 irreducible k-points) to 22 s (20 bands, 1,260 irreducible k-points) on 4 vCPUs (AMD EPYC), summing to 49 s.", "BoltzTraP2, band interpolation and Boltzmann transport, 2 runs (12 atoms, 20 bands): 42 s (3,472 irreducible k-points) and 5.5 min (9,269 irreducible k-points) on 32 vCPUs.", "Together these used 17 vCPU-hours."]}}